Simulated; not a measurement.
{"formula": "Ba6N3Br2Cl", "space_group": "C2/m", "property": "band gap", "method": {"name": "HSE06, without phonons or spin–orbit coupling, but for the values that name the coupling", "program": "dft", "known_error": "In our tests on 150 semiconductors to which it gave 1 to 4 eV, HSE06 missed the measured gap by 0.3 eV on average, and was up to about 1 eV too narrow in ionic ones."}, "notes": ["Coordinates of k are in the reciprocal axes of the conventional cell."], "values": {"band_gap_eV": 1.9, "gap_type": "direct", "valence_top_at": "zone-boundary point k = (1, 0, 0)", "conduction_bottom_at": "zone-boundary point k = (1, 0, 0)", "least_direct_gap_eV": 1.9, "band_gap_with_spin_orbit_eV": 1.89}, "structure": {"cell": {"a": 19.56, "b": 4.099, "c": 9.105, "beta": 111.48}, "sites": [["Ba", "4i", 0.1515, 0, 0.1199], ["Ba", "4i", 0.1797, 0, 0.5484], ["Ba", "4i", 0.4866, 0, 0.7806], ["N", "2a", 0, 0, 0], ["N", "4i", 0.3346, 0, 0.6645], ["Br", "4i", 0.333, 0, 0.1654], ["Cl", "2c", 0, 0, 0.5]], "relaxed_in": "r²SCAN+rVV10", "starting_structure": "a calculated one from the Alexandria database"}, "ground_state": {"method": "r²SCAN+rVV10", "program": "dft", "energy_above_hull_meV_per_atom": 3, "band_gap_eV": 1.2, "magnetic_order": "none"}, "notes_on_the_results": {"notes": ["The valence bands are as high at the zone-boundary point k = (0.5, 0.5, 0), to within 0.01 eV.", "The gap with spin–orbit coupling is HSE06's, less the 0.01 eV that the coupling takes from the gap in r²SCAN on this structure."]}, "run_times": {"this_property": ["HSE06 single point with band energies (12 atoms, 60 k-points, bands at 4 k-points): 33 s on 16 vCPUs (Intel Xeon).", "r²SCAN single point, 2 runs (12 atoms): 12 s (36 k-points) and 21 s (108 k-points) on 4 vCPUs (Intel Xeon).", "r²SCAN single point with band energies (12 atoms, 36 k-points, bands at 66 k-points): 12 s on 16 vCPUs (Intel Xeon).", "r²SCAN single point with band energies (12 atoms, 36 k-points, bands at 29 k-points): 19 s on 4 vCPUs (Intel Xeon).", "r²SCAN+SOC single point with band energies (12 atoms, 36 k-points, with a search for the band edges over many further k-points): 19 s on 16 vCPUs (Intel Xeon).", "Together these used 21 vCPU-minutes.", "Of these, the runs added for a study of the band edges with spin–orbit coupling (methods run: r²SCAN, r²SCAN+SOC) used 12 vCPU-minutes.", "A calculation may also rest on runs that weren't added for it."]}}